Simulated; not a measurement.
{"formula": "MnSb4SeS6", "space_group": "C2/m", "property": "band gap", "method": {"name": "HSE06, without phonons or spin–orbit coupling, but for the values that name the coupling", "program": "dft", "known_error": "In our tests on eight chalcogenides of divalent manganese, HSE06 missed the measured gap by 0.3 eV on average, and was about 1 eV too narrow in the one oxide."}, "notes": ["Whether the gap is direct is judged in the zone of the magnetic cell, which is twice as large as the crystal's primitive cell and folds its bands.", "That is with the moments along c, and is only an estimate, since a magnet's band edges may be other states in the two methods.", "The remaining notes are on the crystal's structure and ground state.", "A non-collinear magnetic order, of which none was calculated, may be lower.", "r²SCAN+rVV10 can choose the wrong magnetic order, or give one to a crystal that really has none."], "structure": {"cell": {"a": 12.874, "b": 3.909, "c": 11.935, "beta": 105.19}, "sites": [["Mn", "2a", 0, 0, 0], ["Sb", "4i", 0.1269, 0, 0.4301], ["Sb", "4i", 0.3271, 0, 0.1532], ["Se", "2d", 0, 0.5, 0.5], ["S", "4i", 0.0327, 0, 0.8068], ["S", "4i", 0.2529, 0, 0.6331], ["S", "4i", 0.3502, 0, 0.9528]], "relaxed_in": "r²SCAN+rVV10", "starting_structure": "a calculated one, made by putting other elements into a structure from the Materials Project or the Crystallography Open Database and relaxing it with the learned potential PET-OMat"}, "values": {"band_gap_eV": 1.01, "gap_type": "direct", "least_direct_gap_eV": 1.01, "band_gap_with_spin_orbit_eV": 0.88}, "ground_state": {"method": "r²SCAN+rVV10", "program": "dft", "energy_above_hull_meV_per_atom": 27, "band_gap_eV": 0.75, "band_gap_with_spin_orbit_eV": 0.62, "magnetic_order": "antiferromagnetic"}, "notes_on_the_results": {"notes": ["The gap with spin–orbit coupling is HSE06's, less the 0.13 eV that the coupling takes from the gap in r²SCAN+rVV10 on this structure."]}, "run_times": {"this_property": ["HSE06 single point with band energies (24 atoms, 20 k-points, bands at 5 k-points, spin-polarised): 1.9 min on 32 vCPUs (AMD EPYC).", "PBEsol+U single point (24 atoms, 10 k-points, spin-polarised): 13 s on 4 vCPUs (AMD EPYC).", "HSE06 single point (24 atoms, 20 k-points, spin-polarised): 5.3 min on 32 vCPUs (AMD EPYC).", "Together these used 3.9 vCPU-hours."]}}